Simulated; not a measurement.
{"formula": "C7H4Cl2O", "space_group": "P2_1/c", "property": "relaxed structure and formation energy", "method": {"name": "r²SCAN+rVV10", "program": "dft", "known_error": "On molecular and organic crystals with hydrogen in our tests, none with a Hubbard U, it put 14 formation energies 0.1 eV per atom below their measured enthalpies, and made volumes 5% too small, on average. Its competing phases and elements may have used any of our builds. Put on one zero, their energies agreed within 0.13 meV per atom in nine of ten, but about one magnetic run in fifty ended in another state."}, "notes": ["The hull is built from a list of measured and predicted phases of these elements, in the same method. Most of those were relaxed by a learned potential and then loosely by DFT, which in a few left the potential's cell as it was.", "The formation energy leaves out zero-point energy, which matters with so much hydrogen.", "The cohesive energy is relative to free atoms, and not to free molecules.", "An organic compound can lie far above the hull and still keep, since its bonds change only over high barriers.", "The groups are judged by their atoms' distances, and leave out bonds to metals.", "A label such as C1 counts that element's sites, in the structure's order.", "The formation energy is relative to graphite, H₂ molecules, O₂ molecules and Cl₂ molecules.", "Our list of phases has no other structure of this formula, so none was compared.", "In a crystal of molecules, the gap in r²SCAN+rVV10 was typically 35 to 45% narrower than by G₀W₀ in our tests."], "structure": {"cell": {"a": 3.748, "b": 13.502, "c": 12.898, "beta": 90.06}, "sites": [["C", "4e", 0.058, 0.2245, 0.4679], ["C", "4e", 0.0844, 0.6291, 0.6817], ["C", "4e", 0.0835, 0.1034, 0.9103], ["C", "4e", 0.1166, 0.7027, 0.1262], ["C", "4e", 0.137, 0.1441, 0.5416], ["C", "4e", 0.1523, 0.1758, 0.9838], ["C", "4e", 0.1849, 0.7262, 0.7008], ["H", "4e", -0.0307, 0.0777, 0.5322], ["H", "4e", 0.1407, 0.5727, 0.7393], ["H", "4e", 0.1615, 0.0276, 0.9254], ["H", "4e", 0.3188, 0.7457, 0.7722], ["O", "4e", 0.3693, 0.1461, 0.6074], ["Cl", "4e", 0.2542, 0.5821, 0.153], ["Cl", "4e", 0.3393, 0.1365, 0.0996]], "relaxed_in": "r²SCAN+rVV10", "before_relaxation": {"source": "a measured one from the Crystallography Open Database", "space_group": "P2_1/c", "cell": {"a": 3.837, "b": 13.633, "c": 13.117, "beta": 91.23}, "sites": [["C", "4e", 0.0685, 0.2258, 0.464], ["C", "4e", 0.0802, 0.6288, 0.683], ["C", "4e", 0.0866, 0.1036, 0.908], ["C", "4e", 0.1054, 0.7037, 0.1291], ["C", "4e", 0.1447, 0.1464, 0.5382], ["C", "4e", 0.1596, 0.1762, 0.9801], ["C", "4e", 0.177, 0.725, 0.7022], ["H", "4e", 0.004, 0.097, 0.534], ["H", "4e", 0.1286, 0.5797, 0.7327], ["H", "4e", 0.1507, 0.0374, 0.9211], ["H", "4e", 0.2911, 0.742, 0.7647], ["O", "4e", 0.3833, 0.1456, 0.6002], ["Cl", "4e", 0.2381, 0.5843, 0.1555], ["Cl", "4e", 0.3485, 0.137, 0.0948]]}}, "values": {"formation_energy_eV_per_atom": -0.144, "energy_above_hull_meV_per_atom": 292, "cohesive_energy_eV_per_atom": 5.06, "band_gap_eV": 2.95, "gap_is_direct": true, "least_direct_gap_eV": 2.95, "density_g_per_cm3": 1.78, "volume_Å3_per_atom": 11.65, "magnetic_order": "none", "covalent_groups_of_non_metals_per_formula_unit": {"C7H4Cl2O": 1}, "dimensions_of_bonding": 0, "is_polar": false, "nearest_neighbours_Å": {"C–H": 1.08, "C–O": 1.22, "C–C": 1.38, "C–Cl": 1.73}, "neighbours": {"C1": "3 C (2 at 1.41 and 1 at 1.47 Å)", "C2, C3 and C7": "1 H at 1.08 Å and 2 C at 1.38 to 1.39 Å (C–C–C 119 to 121°)", "C4 and C6": "2 C at 1.38 to 1.41 Å (122 to 123° apart) and 1 Cl at 1.73 to 1.74 Å", "C5": "1 H at 1.10 Å, 1 O at 1.22 Å and 1 C at 1.47 Å (O–C–C 125°)", "H1, H2, H3 and H4": "1 C at 1.08 to 1.10 Å", "O": "1 C at 1.22 Å", "Cl1 and Cl2": "1 C at 1.73 to 1.74 Å"}, "lowest_mixture_of_other_formulas": [{"formula": "C", "share_of_atoms": 0.5}, {"formula": "(H3O)Cl", "space_group": "R3m", "share_of_atoms": 0.357, "formation_energy_eV_per_atom": -0.969, "structure_is_from": "the Materials Project"}, {"formula": "HCl", "space_group": "Cmc2_1", "share_of_atoms": 0.143, "formation_energy_eV_per_atom": -0.632, "structure_is_from": "the Materials Project"}], "energy_above_that_mixture_meV_per_atom": 292}, "measured": ["Measured at 103 K: a = 3.837 Å, b = 13.633 Å, c = 13.117 Å and β = 91.23° (Gawlicka-Chruszcz et al., Zeitschrift für Kristallographie - New Crystal Structures 221, 545, 2006; COD 8102080). The relaxed volume is 4.8% smaller. In the measured cell, the relaxed fractional coordinates put every atom but H within 0.11 Å of its measured place, and every H within 0.30 Å. A measured place of H is often rough, above all where it was found with X-rays, which hardly see H and put it too near the atom that it is bonded to."], "notes_on_the_results": {"notes": ["DFT reaches this structure both by itself and after a learned potential has taken the relaxation's first steps. No distortion of lower symmetry was looked for, except any that an order of spins or orbitals brings, so the crystal may be unstable against one.", "The strongest bonds, judged by their lengths, form separate C₇H₄OCl₂ groups, and the shortest contact between those is H–H at 2.27 Å. Between atoms other than H it is C–O at 3.00 Å.", "No moments survive from a start with parallel spins.", "The band gap is direct, at Γ."]}, "run_times": {"relaxation_and_ground_state": ["The learned potential PET-MAD, first guess at the structure, which DFT may not use (56 atoms): 35 s on 4 vCPUs (AMD EPYC).", "r²SCAN+rVV10 single point, 2 runs (56 atoms, spin-polarised): 20 s (12 k-points) and 26 s (20 k-points) on 16 vCPUs (Intel Xeon).", "r²SCAN+rVV10 relaxation, 4 runs (56 atoms): from 10 s (20 k-points, 2 steps) to 63 s (12 k-points, 14 steps) on 16 vCPUs (Intel Xeon), summing to 1.9 min.", "r²SCAN+rVV10 single point with band energies, 2 runs (56 atoms, 20 k-points): 9 s (bands at 7 k-points) and 39 s (bands at 90 k-points) on 16 vCPUs (Intel Xeon).", "Together these used 58 vCPU-minutes."]}}